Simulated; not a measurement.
{"formula": "Cs2Au3Sb4", "space_group": "Fmmm", "property": "relaxed structure and formation energy", "method": {"name": "r²SCAN+rVV10", "program": "dft"}, "notes": ["A learned potential took the relaxation's first steps, and DFT finished it. No distortion of lower symmetry was looked for, except any that an order of spins or orbitals brings, so the crystal may be unstable against one.", "The values with spin–orbit coupling rest on a further run, with no atom moved. All the others leave it out.", "The hull is built from a list of measured and predicted phases of these elements, in the same method. Most of those were relaxed by a learned potential and then loosely by DFT, which in a few left the potential's cell as it was.", "In our tests the cohesive energies of 22 transition metals missed by 0.4 eV per atom on average, and a compound carries its elements' errors in proportion.", "The states at the Fermi level are averaged over about 0.1 eV.", "A label such as Au1 counts that element's sites, in the structure's order.", "The formation energy is relative to bcc Cs, fcc Au and rhombohedral Sb.", "Our list of phases has no other structure of this formula, so none was compared."], "values": {"formation_energy_eV_per_atom": -0.334, "energy_above_hull_meV_per_atom": 34, "cohesive_energy_eV_per_atom": 3.02, "band_gap_eV": 0.0, "states_at_fermi_level_per_eV_per_atom": 0.25, "unenhanced_sommerfeld_coefficient_mJ_per_K2_per_mol_of_atoms": 0.6, "density_g_per_cm3": 7.3, "volume_Å3_per_atom": 33.98, "magnetic_order": "none", "formation_energy_with_spin_orbit_eV_per_atom": -0.342, "band_gap_with_spin_orbit_eV": 0.0, "states_at_fermi_level_with_spin_orbit_per_eV_per_atom": 0.28, "dimensions_of_bonding": 3, "is_polar": false, "nearest_neighbours_Å": {"Au–Sb": 2.68, "Cs–Cs": 3.71}, "neighbours": {"Cs": "1 Cs at 3.71 Å, 8 Sb (2 at 3.74, 2 at 4.19 and 4 at 4.26 Å) and 6 Au at 4.11 Å", "Au1": "4 Sb at 2.74 Å, 4 Au at 3.67 Å and 4 Cs at 4.11 Å", "Au2": "4 Sb at 2.68 Å, 4 Au (2 at 3.66 and 2 at 3.67 Å) and 4 Cs at 4.11 Å", "Sb": "3 Au (2 at 2.68 and 1 at 2.74 Å), 4 Sb (1 at 3.34, 1 at 3.80 and 2 at 4.18 Å) and 4 Cs (1 at 3.74, 1 at 4.19 and 2 at 4.26 Å)"}, "lowest_mixture_of_other_formulas": [{"formula": "CsAuSb", "space_group": "Cmce", "share_of_atoms": 0.667, "formation_energy_eV_per_atom": -0.525, "structure_is_by_analogy": true}, {"formula": "AuSb2", "space_group": "Pa-3", "share_of_atoms": 0.333, "formation_energy_eV_per_atom": -0.055, "structure_is_from": "the Materials Project"}], "energy_above_that_mixture_meV_per_atom": 34}, "structure": {"cell": {"a": 7.325, "b": 12.71, "c": 13.141}, "sites": [["Cs", "8i", 0, 0, 0.3589], ["Au", "4a", 0, 0, 0], ["Au", "8e", 0.25, 0.25, 0], ["Sb", "16m", 0, 0.1709, 0.1272]], "relaxed_in": "r²SCAN+rVV10", "before_relaxation": {"source": "a calculated one from the Open Quantum Materials Database", "space_group": "Fmmm", "cell": {"a": 7.664, "b": 12.751, "c": 13.476}, "sites": [["Cs", "8i", 0, 0, 0.3539], ["Au", "4a", 0, 0, 0], ["Au", "8e", 0.25, 0.25, 0], ["Sb", "16m", 0, 0.1738, 0.1227]]}}, "notes_on_the_results": {"notes": ["No lower state came from starting with parallel spins."], "on_the_method": {"known_error": "On compounds with a large volume per atom in our tests, it missed measured formation enthalpies by 0.06 eV per atom and volumes by 1.7% on average. Its competing phases and elements may have used any of our builds. Put on one zero, their energies agreed within 0.13 meV per atom in nine of ten, but about one magnetic run in fifty ended in another state."}}, "run_times": {"relaxation_and_ground_state": ["The learned potential PET-MAD, first guess at the structure, which DFT may not use (9 atoms): 12 s on 4 vCPUs (Intel Xeon).", "r²SCAN+rVV10 single point, 2 runs (9 atoms): 19 s (3×3×3 k-mesh, spin-polarised) and 19 s (5×5×5 k-mesh, light settings) on 4 vCPUs (Intel Xeon).", "r²SCAN+rVV10 single point, 3 runs (9 atoms): from 6 s to 9 s (both of those: 5×5×5 k-mesh, spin-polarised, light settings) on 16 vCPUs, summing to 24 s.", "r²SCAN+rVV10 relaxation (9 atoms, 5×5×5 k-mesh, 7 steps): 16 s on 16 vCPUs (Intel Xeon).", "r²SCAN+rVV10 single point with band energies (9 atoms, 162 k-points, bands at 144 k-points): 25 s on 16 vCPUs (Intel Xeon).", "r²SCAN+rVV10 single point with density of states (9 atoms, 4×4×4 k-mesh, 8×8×8 k-mesh for the density of states): 20 s on 16 vCPUs (Intel Xeon).", "r²SCAN+rVV10+SOC single point with density of states (9 atoms, 4×4×4 k-mesh, 8×8×8 k-mesh for the density of states): 57 s on 16 vCPUs (Intel Xeon).", "Together these used 41 vCPU-minutes."]}}